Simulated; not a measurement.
{"formula": "InAlIrO6", "space_group": "P-31c", "property": "electric field gradients and quadrupole couplings", "method": {"name": "r²SCAN", "program": "dft", "known_error": "These runs use the DFT code's usual PAW data, as the ground state did."}, "notes": ["The gradients are for atoms at rest. Vzz is the tensor's principal value of largest size. A coupling is the size of eQVzz/h, for the isotope's tabulated quadrupole moment Q (Stone, IAEA, INDC(NDS)-0833, 2021).", "Spin–orbit coupling is left out, which can move the gradients at and beside In and Ir. In our tests it moved some heavy elements' by next to nothing, and Bi's in Bi₂Se₃ by over half.", "The gradient at Ir depends on how its open d shell is filled, which spin–orbit coupling, left out here, can change. In our tests on four salts of Fe with nearly degenerate d orbitals, the splittings were mostly 1.6 to 3 times too large.", "The remaining notes are on the crystal's structure and ground state.", "The magnetic orders were compared without spin–orbit coupling, which is strong on Ir, and can change which is lowest.", "r²SCAN can choose the wrong magnetic order, or give one to a crystal that really has none."], "caution": "The crystal's structure or ground state is in some doubt; see the notes after the results.", "values": {"sites": {"In": {"Vzz_1e21_V_per_m2": -1.79, "asymmetry": 0.43, "isotope": "115In", "quadrupole_coupling_size_MHz": 33.4, "highest_NQR_line_MHz": 5.49}, "Al": {"Vzz_1e21_V_per_m2": 0.39, "asymmetry": 0.1, "isotope": "27Al", "quadrupole_coupling_size_MHz": 1.38, "highest_NQR_line_MHz": 0.414}, "Ir": {"Vzz_1e21_V_per_m2": 6.01, "asymmetry": 0.04, "Vzz_axis": "along c", "isotope": "191Ir", "quadrupole_coupling_size_MHz": 118, "highest_NQR_line_MHz": 59.3}, "O": {"Vzz_1e21_V_per_m2": 7.43, "asymmetry": 0.43, "isotope": "17O", "quadrupole_coupling_size_MHz": 4.6, "highest_NQR_line_MHz": 1.34}}}, "structure": {"cell": {"a": 4.991, "c": 9.112}, "sites": [["In", "2b", 0, 0, 0], ["Al", "2c", "1/3", "2/3", 0.25], ["Ir", "2d", "2/3", "1/3", 0.25], ["O", "12i", 0.0054, 0.3606, 0.1373]], "relaxed_in": "r²SCAN", "starting_structure": "a calculated one from the Alexandria database"}, "ground_state": {"method": "r²SCAN", "program": "dft", "energy_above_hull_meV_per_atom": 42, "magnetic_order": "antiferromagnetic", "kind_of_order_is_decided_in_this_method": null}, "notes_on_the_results": {"notes": ["By Löwdin's projections in the DFT code, Ir's d orbitals hold 6.56 electrons, and dxy + dx²−y² − (dxz + dyz)/2 − dz² is −0.06, with z along the axis of Vzz. These counts move charge from anions to cations, so they compare only between sites with like neighbours, and to about 0.03 electron. A positive imbalance makes Vzz more positive, but uneven p orbitals, which aren't counted, often outweigh it.", "The gradient at Ir is less sure than the known error says.", "The gradients are those of the magnetic state, whose order, uneven filling of the orbitals or slight distortion can give a site a gradient or an asymmetry that the structure's symmetry forbids. Where it makes a site's atoms differ, the largest is given. Vzz runs from +7.12 to +7.43 at O. An NQR line leaves out the hyperfine field of that order, which would split it.", "The remaining notes are on the crystal's structure and ground state.", "The magnetic order is undecided, since the states that were compared may fill their orbitals differently.", "Without a U, the gap in r²SCAN of a compound with moments on an open d shell can be several times too narrow.", "We don't give a verdict on whether the magnetic order is decided, which is in doubt."]}, "run_times": {"this_property": ["r²SCAN single point with electric field gradients (36 atoms, 96 k-points, spin-polarised): 63 s on 16 vCPUs (Intel Xeon).", "r²SCAN single point (36 atoms, 96 k-points, spin-polarised): 34 s on 16 vCPUs (AMD EPYC).", "Together these used 26 vCPU-minutes."]}}